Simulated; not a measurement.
{"formula": "Co3S4", "space_group": "Fd-3m", "property": "relaxed structure and ground state", "method": {"name": "PBE", "program": "VASP 6.6.1", "in_general": "The crystal is relaxed with density functional theory in VASP, a plane-wave PAW code, using PBE, a GGA functional, with spin. DFT starts from a learned potential's guess (PET-MAD or PET-OMat) where that lies near the starting structure, and from the starting structure too where the guess goes far. A few collinear magnetic orders are tried wherever a moment survives, and the relaxation keeps the starting symmetry unless such an order lowers it. All this is at 0 K, for perfectly ordered crystals, without zero-point energy, spin–orbit coupling, a Hubbard U or long-range dispersion forces. VASP gives the energies, forces and stresses, and our own optimiser moves the atoms and the cell, with the stress corrected for the finite cutoff.", "caveats": ["The ground state's runs didn't search the filling of the open d or f shell, so a state of lower energy, perhaps with a gap, may have been missed."]}, "structure": {"origin_choice": 2, "cell": {"a": 9.298}, "sites": [["Co", "8a", 0.125, 0.125, 0.125], ["Co", "16d", 0.5, 0.5, 0.5], ["S", "32e", 0.2573, 0.2573, 0.2573]], "relaxed_in": "PBE", "starting_structure": "a measured one from the Crystallography Open Database", "before_relaxation": {"space_group": "Fd-3m", "origin_choice": 2, "cell": {"a": 9.401}, "sites": [["Co", "8a", 0.125, 0.125, 0.125], ["Co", "16d", 0.5, 0.5, 0.5], ["S", "32e", 0.26, 0.26, 0.26]]}}, "values": {"volume_Å3_per_atom": 14.35, "density_g_per_cm3": 5.04, "formation_energy_eV_per_atom": -0.441, "band_gap_eV": 0.0, "magnetic_order": "antiferromagnetic", "net_spin_moment_μB_per_formula_unit": 0.0, "largest_atomic_spin_moment_μB": 0.28}, "measured": ["Measured at an unlisted temperature: a = 9.401 Å (Lundqvist and Westgren, Zeitschrift für anorganische und allgemeine Chemie, 1938; COD 1011005). Cells that old were often given in kX units, and so may be 0.2% too short. The relaxed volume is 3.2% smaller. In the measured cell, the relaxed fractional coordinates put every atom within 0.05 Å of its measured place."], "notes_on_the_results": {"notes": ["Relaxed Co₃S₄: space group Fd-3m, 14 atoms in the primitive cell, 14.35 Å³ per atom, 5.04 g/cm³", "Neighbours: Co1 has 4 S at 2.13 Å [CoS₄ tetrahedron]. Co2 has 6 S at 2.26 Å [CoS₆ octahedron, angles 87 to 93°]. S has 4 Co (1 at 2.13 and 3 at 2.26 Å). The shortest Co–Co distance is 3.29 Å.", "Formation energy: −0.441 eV per atom, from ferromagnetic hcp Co (space group P6_3/mmc) and orthorhombic S₈ (space group Fddd).", "Magnetism: undecided, since the lowest states are too close to rank with confidence. The results here are for one of them, which is antiferromagnetic, with no net moment. Spins are opposed in all of the Co1–Co1 pairs at 4.03 Å. The spins form alternating (100) layers, 2.3 Å apart. The moments within atomic spheres, whose radii are about 0.4 of each atom's shortest bond and so grow with it, are Co1 ±0.28 μB. DFT often gives a metal weak moments that the real one lacks, so these may not be real.", "This is the lowest state found from 15 collinear starts. On the structure relaxed from parallel spins, rougher runs with fewer k-points give the states these energies in meV per magnetic atom, by the share of Co1–Co1 pairs that are opposed: parallel, 0; this order (all at 4.03 Å), +1.3; no moments, +5.0. With the full k-points, and relaxed only where that promised a gain, this state lies 0.7 meV per magnetic atom below the state without moments. Relaxing this order promised next to no gain, so its structure is the one to which the parallel start relaxed. The atoms that count as magnetic here are 1/3 of the Co.", "Band gap (PBE): none, so it is a metal. The density of states at the Fermi level, averaged over about 0.1 eV, is 0.75 per eV per atom."]}, "run_times": {"this_calculation": ["VASP, PBE single point, 43 runs (14 atoms): from 43 s (5×5×5 k-mesh, light settings) to 3.4 min (5×5×5 k-mesh, spin-polarised, light settings) on 16 vCPUs, summing to 78 min.", "VASP, PBE single point, 4 runs (28 atoms, 64 k-points, spin-polarised, light settings): 4.8 to 9.0 min each on 32 vCPUs (AMD EPYC), summing to 27 min.", "The learned potential PET-OMat, finite-difference Hessian to precondition DFT's relaxation, 6 runs (14 atoms): 9 to 12 s each on 4 vCPUs (AMD EPYC), summing to 62 s.", "VASP, PBE relaxation, 6 runs (14 atoms, 5×5×5 k-mesh): from 62 s (2 steps) to 10 min (spin-polarised, 7 steps) on 16 vCPUs (AMD EPYC), summing to 41 min.", "VASP, PBE single point with band energies (14 atoms, 6×6×6 k-mesh, bands at 29 k-points, spin-polarised): 5.5 min on 16 vCPUs (AMD EPYC).", "Together these used 48 vCPU-hours."]}}